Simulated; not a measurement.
{"title": "SiH₂(g) + H* → SiH₃*, at a surface Si atom on H-covered Si(001)-2×1, with one Ge atom just under the site", "sort": "insertion in a surface bond", "process": "epitaxy on Si from the vapour, or its doping, pretreatment or contamination", "equation": "SiH₂(g) + H* → SiH₃*", "surface": "H-covered Si(001)-2×1, with one Ge atom just under the site: rows of dimers, eight to a cell. Each dangling bond bears H. The site is a surface Si atom. In the equation, * marks a group on the surface.", "molecules": ["silylene"], "series": [{"series": "insertion in a surface bond, as a guest atom changes (reaction: SiH₂(g) + H* → SiH₃*; crystal: Si; face: (001)-2×1; cover of the other sites: H; at a surface Si atom)", "what_changes": "a guest atom", "here": "with one Ge atom just under the site"}, {"series": "insertion in a surface bond, as the reaction changes (crystal: Si; face: (001)-2×1; cover of the other sites: H; a guest atom: with one Ge atom just under the site; at a surface Si atom)", "what_changes": "the reaction", "here": "SiH₂(g) + H* → SiH₃*"}], "method": {"slab": "The slab has 7 atomic layers, and was built at the bulk's r²SCAN+rVV10 lattice constants. Its lowest two layers are held, as is the underside's ending of H. The top's reconstruction and cover were chosen, and weren't tested against others. For this record DFT relaxed all but the 64 held atoms of the slab's 160 (GeSi₁₁₁H₄₈), in a periodic cell of 15.37 by 15.37 Å at 90° (2.36 nm²) that is 27.5 Å high.", "dft": "Plane-wave PAW DFT in our DFT code, with a cutoff of 510 eV (around which the plane waves fade out), the single k-point (0.25, 0.25), Gaussian smearing of 0.02 eV and a dipole correction. Each gas is one molecule in a box, at the same cutoff. Structures were converged on r²SCAN+rVV10's own forces, to 0.03 eV/Å unless a doubt says otherwise, by our optimiser, in which a learned potential only chooses the next point. Each energy is then a single point with a search for lower electronic states, magnetic ones included. The values in HSE06-D3(BJ), rev-vdW-DF2, RPBE and ωB97M-V are such single points on r²SCAN+rVV10's structures, and not those methods' own minima or saddles. RPBE has no dispersion term, so can put a state that dispersion binds, as it does a large adsorbed molecule, far too high.", "search": "Paths were searched with the potential PET-MAD (PET-MAD-S 1.6, learned from r²SCAN without spin), with D3(BJ) added. From 1 choice of reacting atoms it relaxed 112 poses with the bonds half made, tried to climb from 19 of them to saddles, and drove the bonds from 10 other starts, and found 8 paths, repeats included. One of the lowest paths was then tried in DFT. A lower path, or another reaction altogether, may exist. Any barrier between the gas and the path's start wasn't searched for in DFT.", "clusters": "A value “on a cluster” is the slab's in ωB97M-V, plus the named method's less ωB97M-V's on H12GeSi4, which is cut from each structure around the reacting atoms, with H on its 8 cut bonds. A gas is its own cluster. Those runs are our DFT code's, all-electron and scalar-relativistic, with the functionals in x2c-TZVPPall with added diffuse functions, and with no counterpoise correction. CCSD(T) is on restricted Hartree–Fock orbitals, with a frozen core and frozen natural orbitals, in x2c-TZVPPall, and MP2 adds the step to x2c-QZVPPall with diffuse functions, without extrapolating. Whatever the cluster leaves out, such as most of a molecule's binding by dispersion, stays the hybrid's. As a test of the cut, the change from r²SCAN+rVV10 to ωB97M-V in the reaction energy differs by 0.05 eV between cluster and slab, or 2% of that value.", "zero_point_terms": "They are harmonic, from the vibrations of 9 atoms at and around the reacting bonds, with all the others held. Each is for r²SCAN+rVV10's own states, and needn't suit a method whose value is between others."}, "known_errors": ["This sort of step hasn't been checked against measurements. Where 17 of our saddles' energies from the gas were set against experiments, mostly for small molecules on silicon and metals, r²SCAN+rVV10 was off by 0.38 eV on average (70% of their mean size), and too low in 16. On the same structures the error was 0.30 eV (55%) in rev-vdW-DF2, 0.28 eV (51%) in RPBE.", "In 94 random steps of this kind, a second search with two to four times the tries found a path more than 0.1 eV lower, or one with no barrier, in 6, where barriers averaged 1.0 eV. Six slower ones hadn't ended, and neither search can find a mechanism that wasn't among its routes.", "On our structures, mostly of non-metals, VASP's single points repeated 133 of r²SCAN+rVV10's barriers to 0.008 eV on average (1% of their mean size), and 159 reaction energies to 0.012 eV (1%). A finer k-mesh moved such values by under 0.01 eV on average (under 1%), and by 0.17 eV at most.", "Energies are electronic ones, extrapolated to no smearing, with no zero-point, thermal or entropy terms and no spin–orbit coupling. They hold for this slab and coverage, and the slab's size wasn't varied for this case."], "doubts": ["Some of these results are doubtful; see the notes after them."], "reacting_bonds": {"site_and_mechanism": "the Si atom enters the Si–H bond", "bonds_to_form": ["Si161–Si11", "Si161–H159"], "bonds_to_break": ["Si11–H159"]}, "outcome": "No barrier was found along this path. DFT followed it downhill to the reacted state. It starts 0.20 eV below the reactants apart, with the gas's nearest atom 2.9 Å from one of the surface's.", "values": [{"quantity": "barrier from the path's start to its end", "definition": "No saddle was found, in r²SCAN+rVV10. The other methods didn't test that.", "eV": {"r²SCAN+rVV10": 0.0}}, {"quantity": "reaction energy", "definition": "The energy of the path's end less that of the reactants apart. It's negative where the step releases energy. The product is the minimum in which this path ends, and may not be the lowest.", "eV": {"r²SCAN+rVV10": -2.98, "CCSD(T) on a cluster": -2.74, "HSE06-D3(BJ)": -3.04, "rev-vdW-DF2": -2.75, "RPBE": -2.48, "ωB97M-V": -2.67}, "agreement": "The slab's 4 methods with dispersion agree on the sign, and span 0.37 eV, or 12% of r²SCAN+rVV10's value. RPBE, without dispersion, has the same sign as r²SCAN+rVV10.", "zero_point_term_to_add_eV": {"r²SCAN+rVV10": 0.15}}], "states": {"about": "All of these are r²SCAN+rVV10's, unless a key names another method. An atom's number is its place in the cell, and a bonded neighbour is any atom within about 1.3 times the sum of the covalent radii, which at a saddle can be a mere contact. Energies count from the surface before the step, with any arriving gas far away. Stiff vibrations are the harmonic ones above 1300 cm⁻¹, of the atoms around the reacting bonds alone. Bader's charges are left out where their basins were doubtful, and on a slab with covalent bonds between like atoms, where their signs can mislead. Löwdin's are on another scale, and are too positive by the electrons that their orbitals miss, as their mean shows. A slab's gap and edges are those of the whole thin slab at its k-points, surface states and underside included, so they aren't the material's own. Those points omit Γ, so they can overstate even the slab's gap, and serve only to compare states. Where a molecule has no bound empty level, its LUMO is a state of its box. The dipole is the whole cell's, and is positive where its positive end is on top.", "in_order": [{"state": "the surface before the step", "is": "a minimum", "lengths_Å": {"Si11–H159": 1.49}, "stiff_vibrations_per_cm": [2155, 2162], "bonded_neighbours_Å": {"Si11": "H159 1.49, Si27 2.35, Si12 2.41, Ge23 2.39", "H159": "Si11 1.49"}, "loewdin_charges_e": {"Si11": 0.18, "H159": -0.04, "mean of all atoms": 0.04}, "gap_eV": {"r²SCAN+rVV10": 1.98, "HSE06-D3(BJ)": 2.44}, "band_edges_from_the_vacuum_eV": {"r²SCAN+rVV10": {"highest_filled": -5.37, "lowest_empty": -3.39}, "HSE06-D3(BJ)": {"highest_filled": -5.62, "lowest_empty": -3.18}}, "dipole_e_Å": 0.21}, {"state": "the arriving gas", "is": "a molecule of SiH₂", "stiff_vibrations_per_cm": [2040, 2044], "bonded_neighbours_Å": {"Si161": "H163 1.52, H162 1.52"}, "loewdin_charges_e": {"Si161": 0.29, "mean of all atoms": 0.05}, "homo_lumo_gap_eV": {"r²SCAN+rVV10": 2.58, "HSE06-D3(BJ)": 3.01}}, {"state": "the path's start", "is": "no minimum, but the point from which DFT's free relaxation began, as the potential's search placed it", "energy_eV": -0.2, "lengths_Å": {"Si161–Si11": 4.06, "Si161–H159": 2.87, "Si11–H159": 1.51}}, {"state": "the path's end", "is": "a minimum", "energy_eV": -2.98, "lengths_Å": {"Si161–Si11": 2.33, "Si161–H159": 1.49, "Si11–H159": 3.18}, "stiff_vibrations_per_cm": [2151, 2197, 2208, 2210], "bonded_neighbours_Å": {"Si11": "Si161 2.33, Si27 2.36, Si12 2.41, Ge23 2.40", "H159": "Si161 1.49", "Si161": "H163 1.49, H159 1.49, H162 1.49, Si11 2.33"}, "loewdin_charges_e": {"Si11": 0.03, "H159": -0.07, "Si161": 0.41, "mean of all atoms": 0.04}, "gap_eV": {"r²SCAN+rVV10": 1.98, "HSE06-D3(BJ)": 2.44}, "dipole_e_Å": 0.2}]}, "structures": {"about": "Positions in Å of the reacting groups and the atoms that hold them, with the vacuum along +z. The slab is periodic in its plane, so two bonded atoms may be printed a cell apart. The minima and saddles are r²SCAN+rVV10's.", "the path's start": "Si11 8.44 7.73 15.05; Si12 10.84 7.70 15.01; Ge23 7.78 5.77 13.83; Si27 7.80 9.62 13.80; H159 7.94 7.76 16.48; Si161 8.91 8.97 18.89; H162 9.20 7.63 19.56; H163 7.54 9.04 19.56", "the path's end": "Si11 8.42 7.72 15.03; Si12 10.82 7.69 14.98; Ge23 7.78 5.77 13.79; Si27 7.80 9.61 13.77; H159 6.14 7.68 17.24; Si161 7.63 7.67 17.22; H162 8.10 6.43 17.89; H163 8.12 8.84 17.99"}, "notes_on_the_results": {"doubts": ["The single point of the arriving gas has a force of 0.24 eV/Å, where the run that made its structure had 0.01."]}, "run_times": ["relaxations with the learned potential PET-MAD and D3(BJ) (160 atoms): 23 s on 8 vCPUs (AMD EPYC).", "search for the step's paths with the learned potential PET-MAD and D3(BJ) (163 atoms): 1,882 s on 16 vCPUs (Intel Xeon).", "r²SCAN+rVV10 relaxation in our DFT code, with the learned potential PET-MAD choosing the steps, 4 runs (160 to 163 atoms): 72 to 364 s each on 16 vCPUs (AMD EPYC, Intel Xeon).", "r²SCAN+rVV10 single point in our DFT code, with a search for lower electronic states, 6 runs (160 to 163 atoms): 116 to 985 s each on 16 vCPUs (AMD EPYC).", "r²SCAN+rVV10 relaxation of a molecule in our DFT code, with the learned potential PET-MAD choosing the steps (3 atoms): 16 s on 8 vCPUs (AMD EPYC).", "r²SCAN+rVV10 single point of a molecule in our DFT code, with a search for lower electronic states (3 atoms): 55 s on 8 vCPUs (AMD EPYC).", "r²SCAN+rVV10 search for saddles and their ends in our DFT code, with the learned potential PET-MAD choosing the steps (163 atoms): 507 s on 16 vCPUs (AMD EPYC).", "rev-vdW-DF2 single point of a molecule in our DFT code, with a search for lower electronic states (3 atoms): 14 s on 8 vCPUs (AMD EPYC).", "RPBE single point of a molecule in our DFT code, with a search for lower electronic states (3 atoms): 8 s on 8 vCPUs (AMD EPYC).", "HSE06-D3(BJ) single point of a molecule in our DFT code, with a search for lower electronic states (3 atoms): 20 s on 8 vCPUs (AMD EPYC).", "ωB97M-V single point of a molecule in our DFT code, with a search for lower electronic states (3 atoms): 45 s on 8 vCPUs (AMD EPYC).", "rev-vdW-DF2 single point in our DFT code, with a search for lower electronic states, 2 runs (160 to 163 atoms): 84 to 95 s each on 16 vCPUs (AMD EPYC).", "RPBE single point in our DFT code, with a search for lower electronic states, 2 runs (160 to 163 atoms): 55 to 63 s each on 16 vCPUs (AMD EPYC).", "HSE06-D3(BJ) single point in our DFT code, with a search for lower electronic states, 2 runs (160 to 163 atoms): 19 to 21 s each on one H200.", "ωB97M-V single point in our DFT code, with a search for lower electronic states, 2 runs (160 to 163 atoms): 63 to 69 s each on one H200.", "r²SCAN+rVV10 force constants by finite differences in our DFT code, 2 runs (160 to 163 atoms): 489 to 854 s each on 16 vCPUs (AMD EPYC).", "r²SCAN+rVV10 force constants by finite differences in our DFT code (3 atoms): 43 s on 8 vCPUs (AMD EPYC).", "single points of a molecule or a capped cluster in HSE06-D3(BJ), ωB97M-V, r²SCAN+rVV10, in a triple-zeta basis, in our DFT code, 3 runs (3 to 17 atoms): 4 to 14 s each on 8 vCPUs (AMD EPYC, Intel Xeon).", "CCSD(T) of a molecule or a capped cluster in a triple-zeta basis, with MP2 in a quadruple-zeta one, in our DFT code, 2 runs (3 to 14 atoms): 5 to 48 s each on 8 vCPUs (AMD EPYC, Intel Xeon).", "CCSD(T) of a molecule or a capped cluster in a triple-zeta basis, with MP2 in a quadruple-zeta one, in our DFT code (17 atoms): 46 s on 16 vCPUs (AMD EPYC)."]}